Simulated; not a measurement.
{"material": "amorphous Al₀.₇P₀.₃O₁.₈ on InAs", "family": "amorphous insulators on silicon, germanium and other cubic channels", "design": {"channel": "InAs", "host": "Al", "guest": "P", "share": 0.3, "nitrogen": 0}, "what": "one cell of amorphous Al₀.₇P₀.₃O₁.₈", "formula": "Al28O72P12", "method": "Quenched from the melt with the learned potential PET-MAD, which also gave the vibrations, and relaxed with its cell in r²SCAN (our DFT code). The gap with vibrations is from one snapshot, so its difference from the gap at rest is noisy. A gap is at Γ. It passes over one filled level for every 20 anions, and up to as many empty ones that are spread over fewer than ten atoms. The optical permittivity is from r²SCAN in VASP.", "check_against_measurements": {"summary": "This method failed its check, against internal photoemission from one group on 12 channels and photoemission from seven groups on silicon. Between channels, a change in the insulator's conduction edge over the channel's valence edge was 0.68 eV off (root mean square), where 0.5 was allowed and predicting no change gives 0.70. A change of insulator was 0.69 eV off for electrons, against 0.64, and 0.87 for holes, against 0.92. Without silica, both were about twice as far off as predicting no change. Against internal photoemission, the conduction edges of insulators other than silica lay 0.5 eV too low on silicon, on average, and 0.5 eV too high on germanium. Barriers for holes were 0.7 eV too high on average, and Al₂O₃'s and HfO₂'s on silicon 0.9 to 2.3 eV too high. Nine of the alloy channels weren't compared, SiGe among them. The channel's gap, which the barrier for electrons subtracts, is unchecked, as are the density, the permittivity and the bonds.", "properties": {}}, "caveats": ["By our own rule, a cell is partly crystallised if its cations' strongest Bragg peak is over half a perfect crystal's. Glassy ones have 0.15 to 0.4 of it, and some lie between.", "The hybrid's gaps of these glasses can miss those of real films by about 2 eV either way. Silica's is 9.9 eV against a measured 8.9 (Afanas'ev and Stesmans, 2000)."], "quench_ps": 13.8, "partly_crystallised": false, "density_g_cm3": 2.474, "optical_permittivity_zz": 2.277, "gap_ev": {"r2scan": 4.991, "hse06": 6.093, "dielectric_dependent_pbe0": 8.799, "dielectric_dependent_pbe0_with_vibrations": 8.452}, "cations": {"Al": {"anions_around": 4.357, "median_bond_angstrom": 1.795}, "P": {"anions_around": 4.0, "median_bond_angstrom": 1.529}}, "largest_force_left_ev_angstrom": 0.045, "structure_from_learned_potential": {"lattice_angstrom": [[11.556, 0.0, 0.0], [0.0, 11.556, 0.0], [0.0, 0.0, 11.556]], "sites_fractional": [["O", 0.956, 0.9419, 0.7137], ["O", 0.6052, 0.6246, 0.0535], ["O", 0.049, 0.3297, 0.6593], ["Al", 0.6555, 0.2626, 0.1108], ["Al", 0.9155, 0.1689, 0.4656], ["O", 0.1806, 0.5872, 0.9471], ["O", 0.0525, 0.7997, 0.1337], ["Al", 0.314, 0.6709, 0.9582], ["Al", 0.067, 0.2787, 0.2739], ["O", 0.2088, 0.3349, 0.3542], ["Al", 0.8438, 0.1974, 0.9043], ["O", 0.3824, 0.6207, 0.1023], ["O", 0.6543, 0.7528, 0.8843], ["Al", 0.0987, 0.3413, 0.5064], ["Al", 0.8087, 0.9331, 0.3175], ["Al", 0.8375, 0.0376, 0.6838], ["P", 0.3756, 0.0222, 0.5392], ["O", 0.8109, 0.5059, 0.1504], ["Al", 0.3173, 0.2915, 0.4604], ["O", 0.2941, 0.3834, 0.7977], ["O", 0.0777, 0.8816, 0.4451], ["O", 0.5298, 0.5623, 0.4719], ["P", 0.5498, 0.6263, 0.353], ["Al", 0.3273, 0.674, 0.2376], ["O", 0.9933, 0.1862, 0.1722], ["O", 0.864, 0.8155, 0.4485], ["O", 0.2645, 0.1725, 0.7919], ["Al", 0.1787, 0.4039, 0.7047], ["O", 0.1687, 0.2946, 0.9407], ["O", 0.3842, 0.2615, 0.9521], ["O", 0.7747, 0.5719, 0.9038], ["O", 0.3538, 0.1452, 0.4923], ["O", 0.8205, 0.5436, 0.4125], ["O", 0.5552, 0.536, 0.2581], ["O", 0.8297, 0.3131, 0.8158], ["P", 0.6404, 0.0227, 0.4948], ["Al", 0.056, 0.2659, 0.0394], ["O", 0.8351, 0.7419, 0.7799], ["O", 0.4594, 0.6688, 0.9003], ["O", 0.2682, 0.8086, 0.0136], ["O", 0.8299, 0.7514, 0.006], ["Al", 0.9914, 0.0182, 0.8681], ["O", 0.1431, 0.3376, 0.1518], ["O", 0.3315, 0.0014, 0.6596], ["O", 0.6462, 0.1517, 0.4658], ["O", 0.175, 0.0178, 0.0795], ["P", 0.2794, 0.2755, 0.8737], ["Al", 0.0945, 0.6817, 0.2289], ["O", 0.1998, 0.0267, 0.2934], ["O", 0.0574, 0.7239, 0.8268], ["P", 0.5291, 0.4224, 0.488], ["O", 0.7402, 0.2286, 0.2393], ["O", 0.0092, 0.6891, 0.3677], ["O", 0.0493, 0.2212, 0.4242], ["O", 0.6671, 0.9468, 0.3907], ["Al", 0.8492, 0.1378, 0.1651], ["Al", 0.3893, 0.9086, 0.0229], ["O", 0.0098, 0.5759, 0.154], ["Al", 0.2794, 0.0215, 0.8077], ["O", 0.3676, 0.9679, 0.1631], ["O", 0.4435, 0.7019, 0.3326], ["P", 0.5552, 0.72, 0.9714], ["O", 0.388, 0.9886, 0.9016], ["O", 0.9588, 0.3944, 0.2611], ["O", 0.1433, 0.9682, 0.8582], ["O", 0.9739, 0.9206, 0.9822], ["O", 0.9898, 0.1623, 0.9385], ["O", 0.3283, 0.9291, 0.4591], ["O", 0.8307, 0.0653, 0.8304], ["O", 0.9545, 0.3904, 0.0411], ["Al", 0.1259, 0.8857, 0.0106], ["Al", 0.7034, 0.262, 0.3793], ["Al", 0.402, 0.2503, 0.1012], ["P", 0.9944, 0.7815, 0.4647], ["O", 0.3825, 0.396, 0.1553], ["O", 0.6593, 0.6963, 0.3625], ["Al", 0.7179, 0.5163, 0.0339], ["P", 0.8758, 0.444, 0.4775], ["O", 0.884, 0.17, 0.6146], ["Al", 0.8976, 0.317, 0.6875], ["O", 0.5251, 0.3899, 0.6097], ["Al", 0.8131, 0.6876, 0.3501], ["O", 0.2168, 0.5676, 0.2511], ["O", 0.5196, 0.8253, 0.0404], ["O", 0.1237, 0.5411, 0.7353], ["Al", 0.9036, 0.8505, 0.1047], ["P", 0.2596, 0.0452, 0.1763], ["O", 0.8662, 0.0619, 0.3797], ["Al", 0.9692, 0.7912, 0.7246], ["O", 0.5126, 0.9998, 0.5391], ["O", 0.8318, 0.7914, 0.2399], ["O", 0.2365, 0.3613, 0.5683], ["O", 0.8363, 0.9859, 0.1701], ["O", 0.6133, 0.4083, 0.0651], ["O", 0.838, 0.4342, 0.6032], ["O", 0.2229, 0.776, 0.2811], ["P", 0.1572, 0.6349, 0.8231], ["O", 0.7174, 0.9944, 0.5988], ["O", 0.8418, 0.3135, 0.4325], ["O", 0.4255, 0.3812, 0.413], ["Al", 0.4912, 0.5042, 0.1235], ["Al", 0.2107, 0.8977, 0.369], ["Al", 0.2449, 0.4202, 0.2231], ["O", 0.2944, 0.172, 0.1733], ["O", 0.531, 0.1927, 0.1346], ["O", 0.2711, 0.6954, 0.7985], ["P", 0.7844, 0.704, 0.8938], ["O", 0.0059, 0.7331, 0.5866], ["O", 0.7725, 0.1969, 0.0369], ["O", 0.6341, 0.3868, 0.4148], ["O", 0.007, 0.4554, 0.4691], ["P", 0.9397, 0.4648, 0.1506]]}, "structure_after_r2scan": {"lattice_angstrom": [[11.74, 0.163, 0.121], [0.163, 11.293, -0.031], [0.121, -0.031, 11.544]], "sites_fractional": [["O", 0.9581, 0.9414, 0.7141], ["O", 0.6029, 0.6202, 0.0482], ["O", 0.0522, 0.3295, 0.6581], ["Al", 0.6551, 0.2555, 0.1134], ["Al", 0.9181, 0.1711, 0.466], ["O", 0.1884, 0.5842, 0.9421], ["O", 0.0527, 0.8029, 0.1347], ["Al", 0.3179, 0.6689, 0.9518], ["Al", 0.066, 0.2776, 0.2716], ["O", 0.2095, 0.3358, 0.3523], ["Al", 0.8477, 0.2013, 0.9082], ["O", 0.3846, 0.6165, 0.094], ["O", 0.657, 0.7512, 0.883], ["Al", 0.1019, 0.3425, 0.5025], ["Al", 0.8121, 0.9344, 0.3192], ["Al", 0.8375, 0.0392, 0.6863], ["P", 0.3777, 0.0159, 0.5393], ["O", 0.8094, 0.5108, 0.1535], ["Al", 0.3194, 0.2896, 0.455], ["O", 0.2966, 0.3816, 0.7934], ["O", 0.0754, 0.8835, 0.4508], ["O", 0.5079, 0.5683, 0.4664], ["P", 0.5403, 0.6277, 0.3472], ["Al", 0.3232, 0.6774, 0.2258], ["O", 0.9919, 0.1862, 0.1723], ["O", 0.8667, 0.8153, 0.448], ["O", 0.2602, 0.1699, 0.7898], ["Al", 0.1812, 0.3997, 0.7023], ["O", 0.1631, 0.3026, 0.9338], ["O", 0.3746, 0.2558, 0.9517], ["O", 0.7816, 0.5689, 0.9087], ["O", 0.3552, 0.1413, 0.4929], ["O", 0.8203, 0.5496, 0.4176], ["O", 0.5539, 0.5308, 0.2557], ["O", 0.8344, 0.3197, 0.8199], ["P", 0.6408, 0.0235, 0.5], ["Al", 0.0561, 0.2654, 0.0371], ["O", 0.8393, 0.7395, 0.7822], ["O", 0.4629, 0.6726, 0.8932], ["O", 0.2683, 0.8067, 0.0158], ["O", 0.8266, 0.7573, 0.0068], ["Al", 0.9932, 0.0168, 0.8657], ["O", 0.1441, 0.332, 0.149], ["O", 0.3349, 0.9943, 0.6603], ["O", 0.6406, 0.1555, 0.4715], ["O", 0.1773, 0.0231, 0.0834], ["P", 0.2753, 0.2749, 0.8713], ["Al", 0.0945, 0.6825, 0.2281], ["O", 0.1975, 0.0301, 0.2985], ["O", 0.0613, 0.725, 0.8278], ["P", 0.518, 0.427, 0.4919], ["O", 0.7324, 0.2308, 0.2456], ["O", 0.0214, 0.6861, 0.3699], ["O", 0.0492, 0.2218, 0.4219], ["O", 0.6736, 0.9464, 0.3956], ["Al", 0.8506, 0.1411, 0.1731], ["Al", 0.3866, 0.9064, 0.0235], ["O", 0.0068, 0.5805, 0.1528], ["Al", 0.2786, 0.0161, 0.8075], ["O", 0.3636, 0.9593, 0.1674], ["O", 0.4384, 0.7073, 0.317], ["P", 0.5556, 0.7194, 0.9671], ["O", 0.3842, 0.9877, 0.9029], ["O", 0.959, 0.398, 0.2615], ["O", 0.1447, 0.9659, 0.86], ["O", 0.9758, 0.9221, 0.9828], ["O", 0.9926, 0.1638, 0.9355], ["O", 0.3291, 0.9233, 0.4591], ["O", 0.8324, 0.0685, 0.8329], ["O", 0.9548, 0.3928, 0.0418], ["Al", 0.1259, 0.8893, 0.0131], ["Al", 0.7025, 0.2677, 0.3885], ["Al", 0.4056, 0.242, 0.0972], ["P", 0.9961, 0.7785, 0.4647], ["O", 0.3851, 0.3904, 0.1535], ["O", 0.6482, 0.6954, 0.3628], ["Al", 0.7196, 0.5118, 0.036], ["P", 0.8767, 0.4476, 0.4808], ["O", 0.8867, 0.1713, 0.6157], ["Al", 0.9035, 0.3196, 0.6912], ["O", 0.4976, 0.4024, 0.6142], ["Al", 0.7991, 0.6913, 0.3539], ["O", 0.2167, 0.5677, 0.2387], ["O", 0.519, 0.8266, 0.0382], ["O", 0.1317, 0.5435, 0.7298], ["Al", 0.9051, 0.8508, 0.1045], ["P", 0.2594, 0.0443, 0.1814], ["O", 0.865, 0.0682, 0.3777], ["Al", 0.971, 0.7871, 0.7255], ["O", 0.5139, 0.9935, 0.5383], ["O", 0.8313, 0.7885, 0.2419], ["O", 0.2368, 0.3603, 0.5638], ["O", 0.8383, 0.9868, 0.1728], ["O", 0.6163, 0.4033, 0.0655], ["O", 0.8416, 0.4386, 0.6078], ["O", 0.2194, 0.7785, 0.28], ["P", 0.1631, 0.6358, 0.8204], ["O", 0.7162, 0.9982, 0.6047], ["O", 0.8412, 0.3169, 0.434], ["O", 0.4323, 0.371, 0.4075], ["Al", 0.492, 0.4996, 0.1209], ["Al", 0.2085, 0.8976, 0.3749], ["Al", 0.2449, 0.4153, 0.2168], ["O", 0.3021, 0.1701, 0.1794], ["O", 0.5347, 0.1801, 0.12], ["O", 0.2734, 0.6991, 0.7954], ["P", 0.7865, 0.7037, 0.8963], ["O", 0.0034, 0.7277, 0.5864], ["O", 0.7796, 0.1991, 0.0433], ["O", 0.6348, 0.3951, 0.4362], ["O", 0.0054, 0.4569, 0.4688], ["P", 0.9378, 0.4697, 0.1515]]}, "run_times": ["r²SCAN and HSE06 on the channel's crystal in our DFT code (8 atoms): 52 s on 16 vCPUs (AMD EPYC).", "melt, quench and vibrations of the glass with PET-MAD, 6 runs (112 atoms): 2,508 to 2,716 s each on 4 vCPUs (AMD EPYC).", "r²SCAN relaxation of the glass in our DFT code, 6 runs (112 atoms): 93 to 296 s each on 16 vCPUs (AMD EPYC, Intel Xeon).", "levels of the glass in our DFT code, once with HSE06 and twice with dielectric-dependent PBE0, 6 runs (112 atoms): 156 to 320 s each on 16 vCPUs (AMD EPYC).", "melt and quench of the insulator on the channel with PET-MAD, 10 runs (279 atoms): 1,210 to 2,333 s each on 16 vCPUs (AMD EPYC).", "r²SCAN relaxation of the stack in our DFT code, 10 runs (279 atoms): 258 to 650 s each on 16 vCPUs (AMD EPYC, Intel Xeon)."]}